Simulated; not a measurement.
{"formula": "C40H32N2O4", "space_group": "P-1", "property": "Bader charges", "method": {"name": "r²SCAN+rVV10, with Bader's analysis of the density", "program": "our DFT code", "known_error": "In our tests on over 100 crystals, our DFT code's and VASP's mean charges of an element differed by 0.01 e in the median, and by about 0.3 e at most, in perchlorates, where our DFT code's match a calculation with all the electrons."}, "notes": ["Sites are numbered by element in the order of the structure's list, and are given only where an element's atoms differ by 0.05 e or more.", "A Bader charge is not an oxidation state: in a salt it's usually smaller, and in an alloy it also counts how the atoms share the space.", "Our own script averages the atoms' charges, and gives any maximum of the density on a bond between two like atoms of a non-metal or metalloid to those atoms.", "The remaining notes are on the crystal's structure and ground state.", "In a crystal of molecules, the gap in r²SCAN+rVV10 was typically 35 to 45% narrower than by G₀W₀ in our tests."], "values": {"mean_charges_e": {"C": 0.08, "H": 0.13, "O": -1.21, "N": -1.29}, "charges_of_unlike_sites_e": {"C1": -0.06, "C2": 1.53, "C3": 0.38, "C4": -0.06, "C5": -0.02, "C6": -0.04, "C7": -0.07, "C8": -0.05, "C9": -0.04, "C10": -0.06, "C11": -0.04, "C12": 0.68, "C13": -0.04, "C14": -0.05, "C15": -0.03, "C16": -0.06, "C17": -0.09, "C18": -0.04, "C19": -0.13, "C20": -0.03, "H1": 0.07, "H2": 0.06, "H3": 0.07, "H4": 0.49, "H5": 0.05, "H6": 0.63, "H7": 0.08, "H8": 0.07, "H9": 0.05, "H10": 0.06, "H11": 0.08, "H12": 0.08, "H13": 0.08, "H14": 0.07, "H15": 0.04, "H16": 0.04, "O1": -1.26, "O2": -1.16}, "mean_basin_volumes_Å3": {"C": 10.5, "H": 6.0, "O": 16.0, "N": 14.2}}, "structure": {"cell": {"a": 7.435, "b": 7.573, "c": 13.365, "alpha": 89.36, "beta": 77.21, "gamma": 87.23}, "sites": [["C", "2i", -0.0001, 0.3678, 0.3766], ["C", "2i", 0.0377, 0.7336, 0.0506], ["C", "2i", 0.0932, 0.5707, 0.891], ["C", "2i", 0.0549, 0.199, 0.3374], ["C", "2i", 0.0815, 0.5537, 0.0948], ["C", "2i", 0.1266, 0.4991, 0.3661], ["C", "2i", 0.2547, 0.4755, 0.9239], ["C", "2i", 0.2377, 0.1628, 0.2877], ["C", "2i", 0.2496, 0.4702, 0.0239], ["C", "2i", 0.2778, 0.2209, 0.6551], ["C", "2i", 0.3093, 0.463, 0.3152], ["C", "2i", 0.305, 0.9753, 0.2507], ["C", "2i", 0.3577, 0.2563, 0.5532], ["C", "2i", 0.3643, 0.2956, 0.2761], ["C", "2i", 0.3506, 0.8669, 0.4218], ["C", "2i", 0.3833, 0.1419, 0.719], ["C", "2i", 0.3994, 0.9837, 0.1425], ["C", "2i", 0.4301, 0.8994, 0.3189], ["C", "2i", 0.4637, 0.9943, 0.0509], ["C", "2i", 0.4563, 0.789, 0.4852], ["H", "2i", 0.0425, 0.9053, 0.6539], ["H", "2i", 0.1282, 0.6066, 0.8101], ["H", "2i", 0.0847, 0.63, 0.3966], ["H", "2i", -0.0198, 0.149, 0.0831], ["H", "2i", 0.1422, 0.6036, 0.5838], ["H", "2i", 0.0948, 0.8765, 0.2045], ["H", "2i", 0.1068, 0.5763, 0.1707], ["H", "2i", 0.1327, 0.2533, 0.6852], ["H", "2i", 0.2057, 0.9027, 0.4517], ["H", "2i", 0.2756, 0.316, 0.503], ["H", "2i", 0.3654, 0.4136, 0.8666], ["H", "2i", 0.3196, 0.115, 0.7984], ["H", "2i", 0.3569, 0.4046, 0.0559], ["H", "2i", 0.4078, 0.5659, 0.3069], ["H", "2i", 0.3955, 0.7664, 0.5656], ["H", "2i", 0.5067, 0.266, 0.2367], ["O", "2i", -0.003, 0.8689, 0.1042], ["O", "2i", 0.1564, 0.8611, 0.2626], ["N", "2i", 0.05, 0.7344, 0.9494]], "relaxed_in": "r²SCAN+rVV10", "starting_structure": "a measured one from the Crystallography Open Database"}, "ground_state": {"method": "r²SCAN+rVV10", "program": "our DFT code", "energy_above_hull_meV_per_atom": 249, "magnetic_order": "none"}, "notes_on_the_results": {"notes": ["The basins leave out 4% of the cell, where the density is under 0.001 electrons per bohr³.", "The remaining notes are on the crystal's structure and ground state.", "Its volume ends 7% smaller than in the measured structure from which it began. The calculation leaves out thermal and zero-point expansion."]}, "run_times": {"this_property": ["Our DFT code, r²SCAN+rVV10 single point with Bader charges (78 atoms, 60 k-points): 84 s on 16 vCPUs (Intel Xeon)."]}}